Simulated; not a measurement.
{"formula": "Y3RuSe", "space_group": "P2_1/m", "property": "Mössbauer parameters", "of": {"nucleus": "99Ru"}, "method": {"name": "r²SCAN+rVV10", "program": "dft", "known_error": "These runs use the DFT code's usual PAW data, as the ground state did."}, "notes": ["The parameters are for atoms at rest. Velocities are for the γ ray of 89.4 keV. The coupling is eQVzz, for the excited level's tabulated quadrupole moment Q of +231 mb (Stone, IAEA, INDC(NDS)-0833, 2021).", "The hyperfine field rests on the calculated magnetic order, leaves out its orbital and dipolar parts, which can be as large, and isn't given as a value. In our tests on two oxides, with parallel spins, it was 0.9 and 2.9 times the measured one.", "The isomer shift is against Ru metal, from the density at the nucleus by a straight line that is fitted to the measured shifts of 11 sites. Four of those are complex ions, which we calculated in salts of our own choice. We haven't compared this nucleus's calculated couplings with measured ones.", "The gradients are those of the magnetic state, whose order, uneven filling of the orbitals or slight distortion can give a site a gradient or an asymmetry that the structure's symmetry forbids."], "caution": "The crystal's structure or ground state is in some doubt; see the notes after the results.", "values": {"sites": {"Ru": {"isomer_shift_mm_per_s": 0.16, "quadrupole_coupling_mm_per_s": -0.52, "Vzz_1e21_V_per_m2": -6.66, "asymmetry": 0.25, "Vzz_axis": "at 79° to its shortest bond (to Y)", "contact_hyperfine_field_T": null}}}, "structure": {"cell": {"a": 8.272, "b": 3.712, "c": 8.68, "beta": 103.09}, "sites": [["Y", "2e", -0.0022, 0.25, 0.1791], ["Y", "2e", 0.6176, 0.25, 0.8975], ["Y", "2e", 0.6972, 0.25, 0.3994], ["Ru", "2e", 0.2624, 0.25, 0.8429], ["Se", "2e", 0.3371, 0.25, 0.3514]], "relaxed_in": "r²SCAN+rVV10", "starting_structure": "a calculated one from the Alexandria database"}, "ground_state": {"method": "r²SCAN+rVV10", "program": "dft", "energy_above_hull_meV_per_atom": 107, "magnetic_order": "antiferromagnetic"}, "notes_on_the_results": {"notes": ["At Ru the calculation gives a contact hyperfine field of size 6.4 T.", "The remaining notes are on the crystal's structure and ground state.", "Only some starts reach its moments, and DFT often gives such a metal moments that the real one lacks, so this one's may not be real."]}, "run_times": {"this_property": ["r²SCAN+rVV10 single point with electric field gradients (10 atoms, 1,540 k-points, spin-polarised): 15 min on 16 vCPUs (Intel Xeon).", "r²SCAN+rVV10 single point with electric field gradients on a coarser k-mesh as a check (10 atoms, 720 k-points, spin-polarised): 7.6 min on 16 vCPUs (Intel Xeon).", "Together these used 6.1 vCPU-hours."]}}